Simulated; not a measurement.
{"formula": "UVB4", "space_group": "Pbam", "property": "Bader charges", "method": {"name": "r²SCAN, with Bader's analysis of the density", "program": "our DFT code", "known_error": "In our tests on over 100 crystals, our DFT code's and VASP's mean charges of an element differed by 0.01 e in the median, and by about 0.3 e at most, in perchlorates, where our DFT code's match a calculation with all the electrons."}, "notes": ["Sites are numbered by element in the order of the structure's list, and are given only where an element's atoms differ by 0.05 e or more.", "A Bader charge is not an oxidation state: in a salt it's usually smaller, and in an alloy it also counts how the atoms share the space.", "Our own script averages the atoms' charges, and gives any maximum of the density on a bond between two like atoms of a non-metal or metalloid to those atoms.", "Electrons between the atoms, as in an electride, count as an atom's unless the density has a maximum there.", "The values leave out spin–orbit coupling.", "The remaining notes are on the crystal's structure and ground state.", "A real form can lie above another if it is made at high pressure or temperature. DFT can also misrank two forms, as r²SCAN puts rutile above anatase, and hcp Co above bcc.", "A partly filled 5f shell has several states in r²SCAN, and a calculation can end in one that is up to 0.1 eV per atom above the lowest, with another gap and another ranking of the magnetic orders. In our tests, r²SCAN's volumes for metals with moments on uranium ran from 4% too small to 7% too large.", "DFT can miss strong correlation in the 5f bands of uranium, so the real states at the Fermi level may be quite different.", "r²SCAN can give a metal moments that are too large, or that the real one lacks, and can choose the wrong order."], "caution": "The crystal's structure or ground state is in some doubt; see the notes after the results.", "structure": {"cell": {"a": 5.919, "b": 11.467, "c": 3.554}, "sites": [["U", "4g", 0.1267, 0.1505, 0], ["V", "4g", 0.1268, 0.4151, 0], ["B", "4h", 0.026, 0.692, 0.5], ["B", "4h", 0.1151, 0.5465, 0.5], ["B", "4h", 0.1345, 0.9662, 0.5], ["B", "4h", 0.2166, 0.8131, 0.5]], "relaxed_in": "r²SCAN", "starting_structure": "a calculated one from the Materials Project"}, "values": {"mean_charges_e": {"U": 1.62, "V": 1.09, "B": -0.68}, "charges_of_unlike_sites_e": {"B1": -0.66, "B2": -0.73, "B3": -0.64, "B4": -0.67}, "mean_basin_volumes_Å3": {"U": 17.1, "V": 9.1, "B": 8.5}}, "ground_state": {"method": "r²SCAN", "program": "our DFT code", "energy_above_hull_meV_per_atom": 36, "magnetic_order": "antiferromagnetic"}, "notes_on_the_results": {"notes": ["The remaining notes are on the crystal's structure and ground state.", "The crystal lies 36 meV per atom above another structure of this formula, one built by analogy with a form of ScVB₄, in space group P6/mmm.", "The ground state's moments on uranium are the spins alone, without the orbital moments that spin–orbit coupling brings. The real moments on uranium, and their order, may be quite different, and in many such metals they vanish."]}, "run_times": {"this_property": ["Our DFT code, r²SCAN single point with Bader charges (48 atoms, 180 k-points, spin-polarised): 2.9 min on 16 vCPUs (AMD EPYC)."]}}